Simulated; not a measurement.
{"formula": "La3Hf", "space_group": "I4/mmm", "property": "optical response and colour of a metal", "method": {"name": "r²SCAN", "program": "dft", "known_error": "In our tests on 21 metals, its reflectance near 633 nm missed the measured one by 4 percentage points in the median, but by 19 to 28 in copper, TiN and AuAl₂, and in an earlier test by 38 in VN."}, "notes": ["The spectrum is that of independent particles, without local fields or spin–orbit coupling. The free electrons' damping isn't calculated, but taken as 0.1 eV. The transitions between bands are smeared by 0.1 eV, and their lifetimes, which would smooth peaks and dips, are left out.", "A reflectance is a flat surface's at normal incidence, and the colour is that of its mirror reflection in daylight. They and ε are means over polarisations. The film is free-standing and has that mean ε, and the sunlight is AM1.5G. The sphere is far smaller than the wavelength, and a value for a range is a mean over photon energy.", "r²SCAN misplaces the f levels of La, so the transitions from or to them are unreliable.", "The lowest plasmon is taken as the first energy at which ε₁ rises through zero with an ε₂ under 2, or under 5 if that zero is sharp. The strongest peak of energy loss can lie far higher. Over 8 eV ε₁ often grazes zero, so the plasmon can be many eV wide, and another zero could have counted. Its energy hasn't been tested against measurement."], "values": {"unscreened_plasma_energy_of_free_electrons_eV": 4.09, "least_unscreened_plasma_energy_over_polarisations_eV": 4.03, "polarisation_of_plasmon_and_onset": "none, as they are those of the mean ε", "lowest_plasmon_eV": 10.66, "interband_onset_eV": null, "reflectance_percent": {"450 nm": 70, "550 nm": 72, "633 nm": 70, "650 nm": 71}, "permittivity_at_633_nm": {"ε1": -15, "ε2": 26}, "interband_ε2": {"0.5 eV": 127, "0.75 eV": 93, "1 eV": 65, "1.25 eV": 45, "1.5 eV": 34, "2 eV": 25, "3 eV": 10, "5 eV": 4.2}, "plasmonic_quality_−ε1/ε2_at_633_nm": 0.6, "colour_CIELAB": {"L*": 88, "a*": -1, "b*": 2, "C*": 2}, "sunlight_absorbed_by_an_opaque_piece_percent": 27, "daylight_through_a_10_nm_film_percent": 18, "width_of_hyperbolic_range_eV": 0.0, "absorption_of_a_small_sphere_in_water_um2_per_um3": {"400 to 700 nm": 13, "700 to 1350 nm": 3.0}, "mean_interband_ε2_from_800_to_2500_nm": 67}, "structure": {"cell": {"a": 4.993, "c": 10.194}, "sites": [["Hf", "2a", 0, 0, 0], ["La", "2b", 0, 0, 0.5], ["La", "4d", 0, 0.5, 0.25]], "relaxed_in": "r²SCAN", "starting_structure": "a guess, made by putting other elements into a known structure and scaling its cell"}, "ground_state": {"method": "r²SCAN", "program": "dft", "energy_above_hull_meV_per_atom": 212, "magnetic_order": "none"}, "notes_on_the_results": {"notes": ["The free electrons' plasma energy is 4.09 eV (4.1 across c and 4.0 along c). With the transitions between bands, the lowest plasmon lies at 10.66 eV, where the mean ε₁ rises through zero and ε₂, with the free electrons' part, is 0.48.", "The mean ε₂ of the transitions between bands is already over 1 at 0.3 eV, the lowest energy that is looked at, so no onset is given. A clear window, in which it stays under 1 just above the plasmon, is looked for only where the plasmon lies under 5 eV.", "The absorption of a small sphere of it in water has no strong, clear peak between 0.5 and 5 eV, but rises to 123 μm² per μm³ by 5 eV. The sphere's plasmon needs ε₁ near −3.5 and a small ε₂."]}, "run_times": {"this_property": ["r²SCAN single point with independent-particle optics (4 atoms, 432 k-points, 107 bands, k·p interpolation between the k-points): 63 s on 4 vCPUs (AMD EPYC)."]}}